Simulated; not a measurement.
{"formula": "BaPbHgO2I2", "space_group": "Cm", "property": "effective masses", "method": {"name": "r²SCAN+rVV10 without spin–orbit coupling or phonons, as the bare bands' conductivity masses, averaged over each edge's carriers at 300 K", "program": "The DFT code and BoltzTraP2 26.3.1", "known_error": "Without spin–orbit coupling, masses in compounds of Tl, Pb, Bi, Po or At can be far off, and in our tests on two lead chalcogenides were about four times the measured ones or more."}, "notes": ["A carrier's mass is the harmonic mean over directions.", "The distance to the next band is the least at one k-point, among the states within 0.1 eV of the edge.", "Spin–orbit coupling on its heavy atoms can change the masses markedly.", "Coordinates of k are in the reciprocal axes of the conventional cell.", "The remaining notes are on the crystal's structure and ground state.", "The gap in r²SCAN+rVV10 is typically 20 to 30% too narrow, by our tests.", "With spin–orbit coupling a gap in r²SCAN+rVV10 is usually too narrow, so it needn't be nearer the real one than the gap without."], "values": {"electron_mass_mₑ": 0.83, "electron_masses_by_direction_mₑ": {"at 8° from the normal to the ab plane": 0.67, "along b": 0.73, "at 8° from a": 1.3}, "electron_density_of_states_mass_mₑ": 1.2, "effective_density_of_conduction_states_at_300_K_per_cm3": 3.1e+19, "conduction_bottom_at": "zone-boundary point k = (0, 0, 0.5)", "distance_to_the_next_conduction_band_eV": 0.99, "hole_mass_mₑ": 1.3, "hole_masses_by_direction_mₑ": {"at 3° from c": 0.79, "along b": 1.2, "at 3° from the normal to the bc plane": 6.3}, "hole_density_of_states_mass_mₑ": 4.3, "effective_density_of_valence_states_at_300_K_per_cm3": 2.3e+20, "valence_top_at": "near k = (0.69, 0.13, −0.5)", "distance_to_the_next_valence_band_eV": 0.12}, "structure": {"cell": {"a": 12.28, "b": 4.249, "c": 8.743, "beta": 123.39}, "sites": [["Ba", "2a", 0, 0, 0], ["Pb", "2a", 0.3866, 0, 0.562], ["Hg", "2a", 0.1844, 0, 0.7523], ["O", "2a", 0.0004, 0, 0.6968], ["O", "2a", 0.3706, 0, 0.8128], ["I", "2a", 0.6148, 0, 0.4078], ["I", "2a", 0.7647, 0, 0.1084]], "relaxed_in": "r²SCAN+rVV10", "starting_structure": "a calculated one from the Open Quantum Materials Database"}, "ground_state": {"method": "r²SCAN+rVV10", "program": "dft", "energy_above_hull_meV_per_atom": 1, "magnetic_order": "none"}, "notes_on_the_results": {"notes": ["The valence band comes within 0.02 eV of its top at a point near k = (1, 0.08, −0.5) too."]}, "run_times": {"this_property": ["r²SCAN+rVV10 single point with band energies, 2 runs (7 atoms, 60 k-points): 8 s (bands at 1 k-point) and 27 s (bands at 85 k-points) on 4 vCPUs (Intel Xeon).", "r²SCAN+rVV10 single point with band energies, 4 runs (7 atoms, 60 k-points): from 7 s (bands at 288 k-points) to 21 s (bands at 320 k-points) on 16 vCPUs, summing to 43 s.", "BoltzTraP2, band interpolation and Boltzmann transport (7 atoms, 4 bands, 603 irreducible k-points): 8 s on 4 vCPUs (Intel Xeon).", "Together these used 14 vCPU-minutes."]}}